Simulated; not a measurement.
{"formula": "PaNiBN", "space_group": "P4/nmm", "property": "Bader charges", "method": {"name": "r²SCAN, with Bader's analysis of the density", "program": "our DFT code", "known_error": "In our tests on over 100 crystals, our DFT code's and VASP's mean charges of an element differed by 0.01 e in the median, and by about 0.3 e at most, in perchlorates, where our DFT code's match a calculation with all the electrons."}, "notes": ["A Bader charge is not an oxidation state: in a salt it's usually smaller, and in an alloy it also counts how the atoms share the space.", "Our own script averages the atoms' charges, and gives any maximum of the density on a bond between two like atoms of a non-metal or metalloid to those atoms.", "Electrons between the atoms, as in an electride, count as an atom's unless the density has a maximum there.", "The values leave out spin–orbit coupling.", "The remaining notes are on the crystal's structure and ground state.", "Few compounds of Pa have been made, so a missing competing phase is likelier than usual.", "DFT can miss strong correlation in the 5f bands of protactinium, so the real states at the Fermi level may be quite different."], "caution": "The crystal's structure or ground state is in some doubt; see the notes after the results.", "structure": {"origin_choice": 2, "cell": {"a": 3.539, "c": 7.431}, "sites": [["Pa", "2c", 0.25, 0.25, 0.3189], ["Ni", "2a", 0.75, 0.25, 0], ["B", "2c", 0.25, 0.25, 0.8426], ["N", "2c", 0.25, 0.25, 0.6383]], "relaxed_in": "r²SCAN", "starting_structure": "a calculated one from the Open Quantum Materials Database"}, "values": {"mean_charges_e": {"Pa": 2.02, "Ni": -0.21, "B": 0.2, "N": -2.0}, "mean_basin_volumes_Å3": {"Pa": 17.3, "Ni": 10.9, "B": 6.7, "N": 11.6}}, "ground_state": {"method": "r²SCAN", "program": "our DFT code", "energy_above_hull_meV_per_atom": 1, "magnetic_order": "antiferromagnetic"}, "notes_on_the_results": {"notes": ["The remaining notes are on the crystal's structure and ground state.", "DFT often gives a metal weak moments that the real one lacks, so this one's may not be real."]}, "run_times": {"this_property": ["Our DFT code, r²SCAN single point with Bader charges (16 atoms, 484 k-points, spin-polarised): 25 s on 16 vCPUs (AMD EPYC)."]}}